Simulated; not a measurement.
{"formula": "Te", "space_group": "P3_121", "property": "relaxed structure and ground state", "method": {"name": "PBEsol", "program": "VASP 6.6.1", "in_general": "The crystal is relaxed with density functional theory in VASP, a plane-wave PAW code, using PBEsol, a GGA functional, with spin. DFT starts from a learned potential's guess (PET-MAD or PET-OMat) where that lies near the starting structure, and from the starting structure too where the guess goes far. A few collinear magnetic orders are tried wherever a moment survives, and the relaxation keeps the starting symmetry unless such an order lowers it. All this is at 0 K, for perfectly ordered crystals, without zero-point energy, spin–orbit coupling, a Hubbard U or long-range dispersion forces. VASP gives the energies, forces and stresses, and our own optimiser moves the atoms and the cell, with the stress corrected for the finite cutoff."}, "structure": {"cell": {"a": 4.311, "c": 5.958}, "sites": [["Te", "3a", 0.2862, 0, "1/3"]], "relaxed_in": "PBEsol", "starting_structure": "a measured one from the Crystallography Open Database", "before_relaxation": {"space_group": "P3_121", "cell": {"a": 4.457, "c": 5.929}, "sites": [["Te", "3a", 0.2633, 0, "1/3"]]}}, "values": {"volume_Å3_per_atom": 31.97, "density_g_per_cm3": 6.63, "formation_energy_eV_per_atom": 0.0, "band_gap_eV": 0.0, "magnetic_order": "none"}, "measured": ["Measured at an unlisted temperature: a = 4.457 Å and c = 5.929 Å (Cherin and Unger, Acta Crystallographica 23, 670, 1967; COD 2310839). The relaxed volume is 6.0% smaller. In the measured cell, the relaxed fractional coordinates put every atom within 0.11 Å of its measured place."], "notes_on_the_results": {"notes": ["Relaxed Te: space group P3_121, 3 atoms in the primitive cell, 31.97 Å³ per atom, 6.63 g/cm³", "Neighbours: Te has 6 Te (2 at 2.92 and 4 at 3.34 Å, the nearest two 101° apart).", "Formation energy: 0.000 eV per atom, from trigonal Te (space group P3_121).", "Magnetism: no moments survive from a start with parallel spins.", "Band gap (PBEsol): none, or under 0.05 eV, as the valence and conduction bands touch or nearly do. The density of states at the Fermi level, averaged over about 0.1 eV, is under 0.02 per eV per atom."]}, "run_times": {"this_calculation": ["VASP, PBEsol single point (3 atoms, 48 k-points, spin-polarised, light settings): 12 s on 16 vCPUs (AMD EPYC).", "The learned potential PET-OMat, finite-difference Hessian to precondition DFT's relaxation, 4 runs (3 atoms): 8 to 17 s each on 4 vCPUs (AMD EPYC), summing to 56 s.", "VASP, PBEsol relaxation, 4 runs (3 atoms): from 16 s (240 k-points, 3 steps) to 43 s (100 k-points, 7 steps) on 16 vCPUs, summing to 2.0 min.", "VASP, PBEsol single point with band energies (3 atoms, 240 k-points, bands at 691 k-points): 58 s on 16 vCPUs (Intel Xeon).", "Together these used 54 vCPU-minutes."]}}